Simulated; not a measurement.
{"formula": "CuGaSe2", "space_group": "I-42d", "property": "relaxed structure and ground state", "method": {"name": "PBEsol", "program": "VASP 6.6.1", "in_general": "The crystal is relaxed with density functional theory in VASP, a plane-wave PAW code, using PBEsol, a GGA functional, with spin. DFT starts from a learned potential's guess (PET-MAD or PET-OMat) where that lies near the starting structure, and from the starting structure too where the guess goes far. A few collinear magnetic orders are tried wherever a moment survives, and the relaxation keeps the starting symmetry unless such an order lowers it. All this is at 0 K, for perfectly ordered crystals, without zero-point energy, spin–orbit coupling, a Hubbard U or long-range dispersion forces. VASP gives the energies, forces and stresses, and our own optimiser moves the atoms and the cell, with the stress corrected for the finite cutoff."}, "values": {"volume_Å3_per_atom": 21.52, "density_g_per_cm3": 5.62, "formation_energy_eV_per_atom": -0.455, "band_gap_eV": 0.11, "least_direct_gap_eV": 0.11, "magnetic_order": "none"}, "structure": {"cell": {"a": 5.574, "c": 11.081}, "sites": [["Cu", "4a", 0, 0, 0], ["Ga", "4b", 0, 0, 0.5], ["Se", "8d", 0.2419, 0.25, 0.125]], "relaxed_in": "PBEsol", "starting_structure": "a measured one from the Crystallography Open Database", "before_relaxation": {"space_group": "I-42d", "cell": {"a": 5.619, "c": 11.026}, "sites": [["Cu", "4a", 0, 0, 0], ["Ga", "4b", 0, 0, 0.5], ["Se", "8d", 0.2506, 0.25, 0.125]]}}, "measured": ["Measured at 293 K: a = 5.619 Å and c = 11.026 Å (Souilah et al., Journal of Solid State Chemistry, 2010; COD 1563485). The relaxed volume is 1.1% smaller. In the measured cell, the relaxed fractional coordinates put every atom within 0.05 Å of its measured place."], "notes_on_the_results": {"notes": ["Relaxed CuGaSe₂: space group I-42d, 8 atoms in the primitive cell, 21.52 Å³ per atom, 5.62 g/cm³", "Neighbours: Cu has 4 Se at 2.38 Å [CuSe₄ tetrahedron]. Ga has 4 Se at 2.44 Å [GaSe₄ tetrahedron]. Se has 2 Cu at 2.38 Å and 2 Ga at 2.44 Å. The shortest Cu–Cu distance is 3.93 Å, Cu–Ga 3.93 Å and Ga–Ga 3.93 Å.", "Formation energy: −0.455 eV per atom, from fcc Cu (space group Fm-3m), α-Ga (space group Cmce) and trigonal Se (space group P3_121).", "Magnetism: no moments survive from a start with parallel spins.", "Band gap (PBEsol): 0.11 eV, direct, at Γ."]}, "run_times": {"this_calculation": ["VASP, PBEsol single point, 3 runs (8 atoms): from 24 s (32 k-points, spin-polarised, light settings) to 32 s (128 k-points) on 16 vCPUs (AMD EPYC), summing to 82 s.", "The learned potential PET-OMat, finite-difference Hessian to precondition DFT's relaxation (8 atoms): 9 s on 4 vCPUs (AMD EPYC).", "VASP, PBEsol relaxation (8 atoms, 147 k-points, 3 steps): 52 s on 16 vCPUs (AMD EPYC).", "VASP, PBEsol single point with band energies (8 atoms, 147 k-points, bands at 96 k-points): 57 s on 16 vCPUs (AMD EPYC).", "Together these used 52 vCPU-minutes."]}}